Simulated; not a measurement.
{"formula": "ZnGa2Te4", "space_group": "I-4", "property": "dielectric response", "method": {"name": "r²SCAN perturbation theory for the field, and r²SCAN+rVV10 finite displacements for the vibrations, at 0 K", "program": "dft", "known_error": "In our tests against measurements, in r²SCAN, electronic permittivities of main-group and closed-shell compounds were typically 4% too high (65 crystals), and static ones under 20 were 4% off (85, mostly measured at room temperature)."}, "notes": ["In our tests on crystals that have gaps under 1.5 eV and no Pb or Bi, the electronic permittivity was up to 40% off.", "The indices and the reflectance, at normal incidence, hold well below the gap and above the vibrations, and the polarisability is by Clausius and Mossotti's relation. A single permittivity is a mean over directions, and the single index and the reflectance follow from the mean electronic permittivity. The principal indices are listed lowest first, and the birefringence is their spread.", "Tensors have x along a and y in the plane of a and b, and a Born tensor is that of the atom at its site's listed position, with a row for each direction of the field. An element's sites are numbered in the structure's order.", "The listed frequencies are harmonic, at Γ and transverse, with each degenerate set given once. Stability away from Γ wasn't calculated.", "The static permittivity is for a cell that keeps its shape, so it leaves out any part from a piezoelectric strain.", "The values leave out spin–orbit coupling.", "The remaining notes are on the crystal's structure and ground state.", "The gap in r²SCAN+rVV10 is typically 20 to 30% too narrow, by our tests.", "With spin–orbit coupling a gap in r²SCAN+rVV10 is usually too narrow, so it needn't be nearer the real one than the gap without."], "structure": {"cell": {"a": 5.971, "c": 11.811}, "sites": [["Zn", "2a", 0, 0, 0], ["Ga", "2b", 0, 0, 0.5], ["Ga", "2c", 0, 0.5, 0.25], ["Te", "8g", 0.2327, 0.2645, 0.6335]], "relaxed_in": "r²SCAN+rVV10", "starting_structure": "a calculated one from the Materials Project"}, "values": {"static_permittivity": 11.6, "electronic_permittivity": 9.07, "ionic_permittivity": 2.55, "refractive_index": 3.01, "principal_refractive_indices": [3.004, 3.004, 3.028], "birefringence": 0.024, "reflectance_below_the_gap": 0.251, "electronic_polarisability_Å3_per_formula_unit": 36.6, "static_permittivity_tensor": [[11.5, 0, 0], [0, 11.5, 0], [0, 0, 11.9]], "electronic_permittivity_tensor": [[9.02, 0, 0], [0, 9.02, 0], [0, 0, 9.17]], "born_charges_e": [{"site": "Zn", "mean": 2.04, "tensor": [[2.13, -0.34, 0], [0.34, 2.13, 0], [0, 0, 1.87]]}, {"site": "Ga1", "mean": 2.51, "tensor": [[2.52, 0.56, 0], [-0.56, 2.52, 0], [0, 0, 2.49]]}, {"site": "Ga2", "mean": 2.54, "tensor": [[2.38, -0.21, 0], [0.21, 2.38, 0], [0, 0, 2.86]]}, {"site": "Te", "mean": -1.77, "tensor": [[-1.9, -0.42, -0.42], [-0.41, -1.61, 0.43], [-0.34, 0.39, -1.81]]}], "infrared_active_frequencies_cm-1": [61, 76, 79, 97, 166, 183, 187, 197, 209, 217], "permittivity_that_each_adds": [0.1, 0.02, 0.01, 0.16, 0.49, 0.54, 0.05, 0.57, 0.45, 0.15], "other_optical_frequencies_cm-1": [107, 133, 145], "highest_polar_longitudinal_frequency_cm-1": 226}, "ground_state": {"method": "r²SCAN+rVV10", "program": "dft", "energy_above_hull_meV_per_atom": 0, "magnetic_order": "none"}, "notes_on_the_results": {"notes": ["Of the 2.55 that the ions add to the mean permittivity, 0.57 comes from the vibration at 197 cm⁻¹ (kinetic energy 65% Ga and 35% Te), 0.54 from that at 183 cm⁻¹ (44% Te, 29% Zn and 27% Ga) and 0.49 from that at 166 cm⁻¹ (67% Zn and 33% Te). The lowest vibration that adds 0.1 or more is at 61 cm⁻¹ (70% Te, 16% Ga and 14% Zn), and adds 0.10. The polar vibrations' mean frequency, weighted by what each adds and taken over inverse squares, is 150 cm⁻¹.", "The lowest optical vibration's kinetic energy is 70% Te, 16% Ga and 14% Zn, and the highest one's 73% Ga and 23% Te."]}, "run_times": {"this_property": ["r²SCAN+rVV10 finite-difference Γ-point phonons with their ground state (7 atoms, 75 k-points): 44 s on 16 vCPUs (AMD EPYC).", "r²SCAN DFPT permittivity and Born charges with their ground state (7 atoms, 75 k-points, 7×7×7 k-mesh for the density and further k-points of its own for the field's response): 2.4 min on 4 vCPUs (Intel Xeon 6975P-C).", "Together these used 21 vCPU-minutes."]}}